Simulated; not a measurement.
{"formula": "KMoF6", "space_group": "Immm", "property": "relaxed structure and formation energy", "method": {"name": "r²SCAN+U (U = 2.7 eV on Mo)", "program": "dft", "known_error": "On oxides and halides with a U in our tests, it missed measured formation enthalpies by 0.03 eV per atom and volumes by 1% on average. Its competing phases and elements may have used any of our builds. Put on one zero, their energies agreed within 0.13 meV per atom in nine of ten, but about one magnetic run in fifty ended in another state."}, "notes": ["A learned potential took the relaxation's first steps, and DFT finished it. No distortion of lower symmetry was looked for, except any that an order of spins or orbitals brings, so the crystal may be unstable against one.", "The hull is built from a list of measured and predicted phases of these elements, in the same method. Most of those were relaxed by a learned potential and then loosely by DFT, which in a few left the potential's cell as it was.", "The energies of the metals with a U, and of O₂, F₂ and Cl₂, each have a shift that is fitted to measured formation enthalpies.", "In our tests on fluorides of Cr and Co, the method favoured the metal's higher valence by about 0.2 eV per metal atom, which bears on the energy above the hull.", "A label such as F1 counts that element's sites, in the structure's order.", "The formation energy is relative to bcc K, Mo's fitted energy and F₂'s fitted energy.", "The gap in r²SCAN+U may be too narrow, but a U on Mo or W can also open a gap in a crystal that is really a metal.", "r²SCAN+U can choose the wrong magnetic order, or give one to a crystal that really has none.", "A U can give moments to a compound with one d electron that really has none, as it does the metal SrVO₃, and VO₂, whose ions really pair.", "With a U, an order of the d orbitals can distort a crystal far more than it really does."], "caution": "Some of these results are doubtful; see the notes after them.", "values": {"formation_energy_eV_per_atom": -2.832, "energy_above_hull_meV_per_atom": 20, "band_gap_eV": 1.66, "gap_is_direct": true, "least_direct_gap_eV": 1.66, "density_g_per_cm3": 2.22, "volume_Å3_per_atom": 23.26, "magnetic_order": "ferromagnetic", "kind_of_order_is_decided_in_this_method": false, "net_moment_μB_per_formula_unit": 1.0, "dimensions_of_bonding": 3, "is_polar": false, "nearest_neighbours_Å": {"Mo–F": 1.88, "K–F": 2.61}, "neighbours": {"K": "6 F (2 at 2.61 and 4 at 2.66 Å) [KF₆ octahedron]", "Mo": "6 F (4 at 1.88 and 2 at 1.91 Å) [MoF₆ octahedron]", "F1": "1 Mo at 1.91 Å and 1 K at 2.61 Å", "F2": "1 Mo at 1.88 Å and 1 K at 2.66 Å"}, "lowest_mixture_of_other_formulas": [{"formula": "K2MoF7", "space_group": "P2_1/c", "share_of_atoms": 0.625, "formation_energy_eV_per_atom": -2.938, "structure_is_by_analogy": true}, {"formula": "MoF5", "space_group": "C2/m", "share_of_atoms": 0.375, "formation_energy_eV_per_atom": -2.623, "structure_is_from": "the Materials Project"}], "energy_above_that_mixture_meV_per_atom": -12}, "measured": ["Measured on KMoF6 (P-4c2): formation enthalpy -2075 kJ/mol, or -2.688 eV/atom (298 K, alkaline hypochlorite hydrolysis calorimetry).", "Measured on KMoF6 (P-4c2): formation enthalpy -2.688 eV/atom (298 K, alkaline hypochlorite hydrolysis calorimetry)."], "structure": {"cell": {"a": 6.294, "b": 6.541, "c": 9.042}, "sites": [["K", "2a", 0, 0, 0], ["Mo", "2c", 0.5, 0.5, 0], ["F", "4i", 0, 0, 0.289], ["F", "8n", 0.294, 0.2918, 0]], "relaxed_in": "r²SCAN+U (U = 2.7 eV on Mo)", "before_relaxation": {"source": "a guess, made by putting other elements into another crystal's structure, and relaxing or resizing it with learned potentials", "space_group": "Fm-3m", "cell": {"a": 9.087}, "sites": [["K", "4a", 0, 0, 0], ["Mo", "4b", 0.5, 0.5, 0.5], ["F", "24e", 0.2925, 0, 0]]}}, "notes_on_the_results": {"notes": ["The lowest orders that were compared lie within 1 meV per magnetic atom of each other, so in this method the crystal would order only below about 10 K, if at all, unless other pairs of spins couple more strongly.", "The crystal's relaxation began in space group Fm-3m with 8 atoms in the primitive cell, and didn't keep that symmetry.", "The crystal lies 20 meV per atom above another structure of this formula, one built by analogy with a form of KCrF₆, in space group P-1. That structure has a formation energy of −2.852 eV per atom and 14.8 Å³ per atom, and is listed with 8 atoms in its primitive cell. On its own mesh of k-points, that structure's gap is 1.6 eV in r²SCAN+U (a full calculation may find another magnetic order, and a gap that differs by about 1 eV).", "The magnetic order is undecided, since the lowest states are too close to rank with confidence.", "Occupations of the d shells' natural orbitals, out of 1 for each spin, with U = 2.7 eV on Mo: Mo, majority 0.96, 0.34, 0.33, 0.28, 0.27 and minority 0.32 × 2, 0.25 × 2, 0.21.", "The electrons with a U may settle in several states, and this is the lowest that a search found in this cell. The orbitals with a U have less symmetry than the starting structure, and the atoms were free to follow.", "The band gap is direct, at the zone-boundary point k = (0, 0, 1). Both edges of the gap belong to the majority spin. Here k is in the reciprocal axes of the conventional cell."]}, "run_times": {"relaxation_and_ground_state": ["The learned potential PET-MAD, first guess at the structure, which DFT may not use (8 atoms): 7 s on 4 vCPUs (AMD EPYC).", "r²SCAN+U single point (8 atoms, 4×4×4 k-mesh, spin-polarised): 5 s on 4 vCPUs (AMD EPYC).", "r²SCAN+U search for the lowest filling of the orbitals, 3 runs (8 atoms, 16 k-points, spin-polarised, light settings): 6 s to 1.8 min each on 4 vCPUs, summing to 2.6 min.", "r²SCAN+U single point, 15 runs: from 5 s (8 atoms, 48 k-points, spin-polarised, light settings) to 17 s (16 atoms, 24 k-points, spin-polarised, light settings) on 4 vCPUs, summing to 2.4 min.", "r²SCAN+U relaxation, 3 runs (8 atoms, spin-polarised): from 12 s (4×4×4 k-mesh, 7 steps) to 64 s (48 k-points, 12 steps) on 4 vCPUs, summing to 91 s.", "r²SCAN+U relaxation, 2 runs (spin-polarised, 2 steps): 9 s (8 atoms, 192 k-points) and 15 s (16 atoms, 96 k-points) on 16 vCPUs (AMD EPYC).", "r²SCAN+U single point with band energies (8 atoms, 192 k-points, bands at 76 k-points, spin-polarised): 9 s on 16 vCPUs (AMD EPYC).", "r²SCAN+U single point with band energies (8 atoms, 192 k-points, bands at 8 k-points, spin-polarised): 14 s on 4 vCPUs (AMD EPYC).", "Together these used 36 vCPU-minutes."]}}